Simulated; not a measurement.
{"formula": "Sc2Au3Al5", "space_group": "Cmc2_1", "property": "electric field gradients and quadrupole couplings", "method": {"name": "r²SCAN", "program": "dft", "known_error": "These runs use's own PAW data, which differ from the ground state's."}, "notes": ["The gradients are for atoms at rest. Vzz is the tensor's principal value of largest size. A coupling is the size of eQVzz/h, for the isotope's tabulated quadrupole moment Q (Stone, IAEA, INDC(NDS)-0833, 2021). A site's number counts its element's sites in the structure's order.", "Spin–orbit coupling is left out, which can move the gradients at and beside Au. In our tests it moved some heavy elements' by next to nothing, and Bi's in Bi₂Se₃ by over half."], "caution": "Some of these results are doubtful; see the notes after them.", "values": {"sites": {"Sc1": {"Vzz_1e21_V_per_m2": -1.25, "asymmetry": 0.49, "isotope": "45Sc", "quadrupole_coupling_size_MHz": 6.65, "highest_NQR_line_MHz": 1.39}, "Sc2": {"Vzz_1e21_V_per_m2": 2.5, "asymmetry": 0.46, "isotope": "45Sc", "quadrupole_coupling_size_MHz": 13.3, "highest_NQR_line_MHz": 2.79}, "Au1": {"Vzz_1e21_V_per_m2": 10.1, "asymmetry": 0.81, "Vzz_axis": "at 44° to its shortest bond (to Al)", "isotope": "197Au", "quadrupole_coupling_size_MHz": 134, "highest_NQR_line_MHz": 73.9}, "Au2": {"Vzz_1e21_V_per_m2": 6.56, "asymmetry": 0.54, "Vzz_axis": "at 60° to its shortest bond (to Al)", "isotope": "197Au", "quadrupole_coupling_size_MHz": 86.8, "highest_NQR_line_MHz": 45.4}, "Au3": {"Vzz_1e21_V_per_m2": -5.56, "asymmetry": 0.93, "Vzz_axis": "along a", "isotope": "197Au", "quadrupole_coupling_size_MHz": 73.6, "highest_NQR_line_MHz": 41.7}, "Al1": {"Vzz_1e21_V_per_m2": 2.67, "asymmetry": 0.44, "isotope": "27Al", "quadrupole_coupling_size_MHz": 9.46, "highest_NQR_line_MHz": 2.74}, "Al2": {"Vzz_1e21_V_per_m2": -1.0, "asymmetry": 0.41, "isotope": "27Al", "quadrupole_coupling_size_MHz": 3.55, "highest_NQR_line_MHz": 1.03}, "Al3": {"Vzz_1e21_V_per_m2": 1.56, "asymmetry": 0.26, "isotope": "27Al", "quadrupole_coupling_size_MHz": 5.53, "highest_NQR_line_MHz": 1.64}, "Al4": {"Vzz_1e21_V_per_m2": -1.72, "asymmetry": 0.24, "isotope": "27Al", "quadrupole_coupling_size_MHz": 6.1, "highest_NQR_line_MHz": 1.81}, "Al5": {"Vzz_1e21_V_per_m2": 1.27, "asymmetry": 0.13, "isotope": "27Al", "quadrupole_coupling_size_MHz": 4.51, "highest_NQR_line_MHz": 1.35}}}, "structure": {"cell": {"a": 4.21, "b": 24.583, "c": 6.856}, "sites": [["Sc", "4a", 0, 0.0192, 0], ["Sc", "4a", 0, 0.3259, 0.0226], ["Au", "4a", 0, 0.1076, 0.7469], ["Au", "4a", 0, 0.2738, 0.546], ["Au", "4a", 0, 0.4516, 0.7746], ["Al", "4a", 0, 0.1009, 0.3643], ["Al", "4a", 0, 0.2068, 0.8368], ["Al", "4a", 0, 0.2087, 0.2487], ["Al", "4a", 0, 0.3792, 0.4935], ["Al", "4a", 0, 0.4476, 0.1591]], "relaxed_in": "r²SCAN", "starting_structure": "a calculated one from the Alexandria database"}, "ground_state": {"method": "r²SCAN", "program": "dft", "energy_above_hull_meV_per_atom": 0, "magnetic_order": "none"}, "notes_on_the_results": {"notes": ["By Löwdin's projections in the DFT code, Au1's d orbitals hold 9.51 electrons, and dxy + dx²−y² − (dxz + dyz)/2 − dz² is 0.00, with z along the axis of Vzz; Au2's d orbitals hold 9.50 electrons, and dxy + dx²−y² − (dxz + dyz)/2 − dz² is 0.00, with z along the axis of Vzz; Au3's d orbitals hold 9.51 electrons, and dxy + dx²−y² − (dxz + dyz)/2 − dz² is 0.00, with z along the axis of Vzz. These counts move charge from anions to cations, so they compare only between sites with like neighbours, and to about 0.03 electron. A positive imbalance makes Vzz more positive, but uneven p orbitals, which aren't counted, often outweigh it.", "The gradient at Au1, Au2 and Au3 is less sure than the known error says. Those of linear gold(I) were 11 to 38% too small, and those of square-planar gold(III) up to 1.9 mm/s off, most of all where the measured one is near zero.", "At Sc1, Sc2, Al1, Al2, Al3, Al4 and Al5, a coarser mesh of k-points may change the gradient by up to a quarter, or by 0.04 × 10²¹ V/m² where it is small.", "Where the asymmetry is near 1, Vzz's sign and axis say little."]}, "run_times": {"this_property": ["r²SCAN single point with electric field gradients (20 atoms, 560 k-points): 1.9 min on 4 vCPUs (Intel Xeon).", "r²SCAN single point with electric field gradients on a coarser k-mesh as a check (20 atoms, 288 k-points): 96 s on 4 vCPUs (Intel Xeon).", "r²SCAN single point (20 atoms, 288 k-points): 27 s on 16 vCPUs (AMD EPYC).", "Together these used 21 vCPU-minutes."]}}